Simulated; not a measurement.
{"formula": "CsAuPSe2S", "space_group": "C2/m", "property": "spin–orbit splittings at the band edges", "method": {"name": "r²SCAN with spin–orbit coupling", "program": "dft", "known_error": "In our tests on 11 semiconductors with no atom heavier than tellurium, r²SCAN's split-off energies were typically 5% under the measured ones (in Carrier and Wei, arXiv:cond-mat/0403409), while its gaps are usually too narrow, and its spin splittings have had only one test against measurement (Sakano et al., arXiv:1205.3005)."}, "notes": ["The bands, and so the gap, were made self-consistent with spin–orbit coupling, with no atom moved.", "The crystal has an inversion, which with time reversal keeps every level twofold, so no band's spins are split.", "Coordinates of k are in the reciprocal axes of the conventional cell.", "The remaining notes are on the crystal's structure and ground state.", "The gap in r²SCAN+rVV10 is typically 20 to 30% too narrow, by our tests."], "structure": {"cell": {"a": 12.617, "b": 7.316, "c": 8.141, "beta": 112.42}, "sites": [["Cs", "4i", 0.2038, 0, 0.7573], ["Au", "4g", 0, 0.2457, 0], ["P", "4i", 0.4751, 0, 0.351], ["Se", "8j", 0.0668, 0.248, 0.3202], ["S", "4i", 0.3063, 0, 0.2296]], "relaxed_in": "r²SCAN+rVV10", "starting_structure": "a calculated one from the Open Quantum Materials Database"}, "values": {"r²SCAN_gap_without_the_coupling_eV": 1.51, "r²SCAN_gap_with_the_coupling_eV": 1.48, "valence_top_at": "near k = (0.25, 0, −0.29)", "conduction_bottom_at": "near k = (0.17, 0, −0.5)", "valence_spin_splitting_meV": 0, "valence_spin_splitting_coefficient_α_eV_Å": 0, "conduction_spin_splitting_meV": 0, "conduction_spin_splitting_coefficient_α_eV_Å": 0}, "ground_state": {"method": "r²SCAN+rVV10", "program": "dft", "energy_above_hull_meV_per_atom": 0, "magnetic_order": "none"}, "notes_on_the_results": {"notes": ["Without the coupling, neither edge is a threefold level that lies clear of the other bands, so no split-off energy is given."]}, "run_times": {"this_property": ["r²SCAN single point, 2 runs (12 atoms): 15 s (30 k-points) and 48 s (5×5×5 k-mesh) on 4 vCPUs (Intel Xeon).", "r²SCAN single point with band energies, 2 runs (12 atoms, 30 k-points): 8 s (bands at 69 k-points) and 9 s (bands at 50 k-points) on 16 vCPUs (AMD EPYC).", "r²SCAN single point with band energies (12 atoms, 30 k-points, bands at 33 k-points): 21 s on 4 vCPUs (Intel Xeon).", "r²SCAN+SOC single point with band energies (12 atoms, 30 k-points, with a search for the band edges over many further k-points): 17 s on 16 vCPUs (AMD EPYC).", "Together these used 15 vCPU-minutes."]}}